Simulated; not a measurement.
{"formula": "La6AlSb2", "space_group": "P-62m", "property": "a calculation that gave no result", "of": {"calculation": "magnetocrystalline anisotropy", "settings": {"functional": "r2SCAN", "self-consistent": false}}, "method": {"name": "magnetocrystalline anisotropy, for the crystal as relaxed in r²SCAN+rVV10", "program": "dft"}, "notes": ["The remaining notes are on the crystal's structure and ground state.", "r²SCAN+rVV10 can give a metal moments that are too large, or that the real one lacks, and can choose the wrong order."], "structure": {"cell": {"a": 8.663, "c": 4.62}, "sites": [["La", "3f", 0.4125, 0, 0], ["La", "3g", 0.7523, 0, 0.5], ["Al", "1a", 0, 0, 0], ["Sb", "2d", "1/3", "2/3", 0.5]], "relaxed_in": "r²SCAN+rVV10", "starting_structure": "a calculated one from the Alexandria database"}, "ground_state": {"method": "r²SCAN+rVV10", "program": "dft", "energy_above_hull_meV_per_atom": 22, "magnetic_order": "ferromagnetic"}, "notes_on_the_results": {"notes": ["The anisotropy is not settled, since the spins' response to spin–orbit coupling could not be solved."]}, "run_times": {"this_calculation": ["r²SCAN single point with force-theorem magnetic anisotropy, stopped by an error (9 atoms, 200 k-points, spin-polarised): 69 s on 16 vCPUs (AMD EPYC)."]}}